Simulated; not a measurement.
{"formula": "In2Se3", "space_group": "P-3m1", "property": "surface energy and band edges", "of": {"face": "(1 0 -1 1)", "termination": "Se (out of 3 Se), with In at 1.52 Å, 2 Se (out of 3 Se) at 3.23 Å and In at 4.75 Å beneath it as cut"}, "method": {"name": "r²SCAN+rVV10 on a slab", "program": "dft"}, "notes": ["The cut isn't flat, but goes round some atoms.", "The cut breaks 10.0 In–Se (2.64 to 2.94 Å) bonds per nm², for the two new faces together.", "The slab is bare and stoichiometric. A learned potential (PET-OMat) chose its cut and starting positions, from which r²SCAN+rVV10 relaxed it, with its middle held.", "The remaining notes are on the crystal's structure and ground state.", "A real form can lie above another if it is made at high pressure or temperature. DFT can also misrank two forms, as r²SCAN puts rutile above anatase, and hcp Co above bcc."], "caution": "Some of these results are doubtful; see the notes after them.", "structure": {"cell": {"a": 3.955, "c": 9.548}, "sites": [["In", "2d", "1/3", "2/3", 0.1947], ["Se", "1a", 0, 0, 0], ["Se", "2d", "1/3", "2/3", 0.6661]], "relaxed_in": "r²SCAN+rVV10", "starting_structure": "a calculated one from the Materials Project", "slab": {"atoms": 35, "thickness_A": 22.6, "surface_cell": {"a": 3.96, "b": 10.33, "gamma": 79.0}}}, "values": {"surface_energy_J_per_m2": null, "ionisation_energy_eV": null, "electron_affinity_eV": null}, "ground_state": {"method": "r²SCAN+rVV10", "program": "dft", "energy_above_hull_meV_per_atom": 20, "magnetic_order": "none"}, "notes_on_the_results": {"notes": ["More than 3.5 Å below the face, neighbouring atoms move 0.6 Å against each other as the slab relaxes, so it may no longer be a piece of this crystal. So its figures are unreliable, and none is given as a value.", "The remaining notes are on the crystal's structure and ground state.", "The crystal lies 20 meV per atom above another structure of this formula, one built by analogy with a form of In₂S₃, in space group I4_1/amd.", "In r²SCAN+rVV10, a gap as narrow as this crystal's is often half the real one, or less."], "on_the_method": {"known_error": "None applies, since it gives no value."}}, "run_times": {"this_property": ["The learned potential PET-OMat, first guess at the structure, which DFT may not use (5 atoms): 9 s on 4 vCPUs (AMD EPYC).", "The learned potential PET-OMat, screening and relaxations of candidate slabs, 4 runs (at most 128 atoms): from 59 s (1 face) to 2.1 min (13 faces) on 16 vCPUs, summing to 5.4 min.", "r²SCAN+rVV10 relaxation in a fixed cell, 12 runs (cell with vacuum): from 1.8 min (25 atoms, 18 k-points, 4 steps) to 78 min (70 atoms, 9 k-points, 19 steps) on 16 vCPUs (AMD EPYC), summing to 3.4 h.", "r²SCAN+rVV10 single point, 14 runs (cell with vacuum): from 32 s (25 atoms, 24 k-points) to 4.0 min (70 atoms, 12 k-points) on 16 vCPUs, summing to 21 min.", "r²SCAN+rVV10 single point, 4 runs: from 15 s (5 atoms, 312 k-points) to 24 s (10 atoms, 120 k-points) on 4 vCPUs (AMD EPYC), summing to 72 s.", "r²SCAN+rVV10 single point with band energies, 6 runs (cell with vacuum): from 54 s (35 atoms, 24 k-points, bands at 21 k-points) to 9.3 min (70 atoms, 12 k-points, bands at 17 k-points) on 16 vCPUs (AMD EPYC), summing to 20 min.", "r²SCAN+rVV10 single point with band energies (5 atoms, 144 k-points, bands at 1 k-point): 5 s on 4 vCPUs (AMD EPYC).", "HSE06 single point with band energies (5 atoms, 144 k-points, bands at 1 k-point): 25 s on 16 vCPUs (AMD EPYC).", "HSE06 single point, 2 runs (10 k-points, cell with vacuum): 8.0 min (25 atoms) and 26 min (30 atoms) on 16 vCPUs (AMD EPYC).", "Together these used 76 vCPU-hours.", "These runs were for 6 cuts of its faces together."]}}